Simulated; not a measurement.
{"series": "Loss of NH2 from Hf(NH2)Z3 as a radical, in the gas", "what_changes": "the ligand Z, which stays", "about": "These values are gathered from the members' own records, and the series may have further members that aren't given here. A pair of members is compared in the methods that have both. The methods disagree on it if two put it in opposite orders, each by more than any stated margin, and it's otherwise too close to tell if one is within that margin. Signs are counted likewise. A percentage is null where the mean size is within the margin. Agreement between methods doesn't show that they're right.", "quantities": [{"quantity": "the reaction's enthalpy at 298 K, in kJ/mol", "methods_and_checks": ["Single points, in Gaussian bases, on PBE0-D3(BJ) structures, with shared vibrational and spin–orbit terms. CCSD(T) is in a triple-zeta basis, with MP2's correction to quadruple zeta. A member may never have been made. The check that follows covers only the members that are marked as within it. On 30 measured transition metals' bond enthalpies (nearly all to F, Cl or methyl, and none of them to Zr or Hf), ωB97M-V is off by a mean of 18 kJ/mol (4.8%), and passes the marks that were set beforehand."], "members": [{"member": "HfCl3(NH2) (Z = Cl)", "ωB97M-V": 446.7, "PBE0-D3(BJ)": 436.0, "r²SCAN-D4": 431.2, "ωB97M(2)": 448.6, "CCSD(T)": 446.1}, {"member": "Hf(NH2)4 (Z = NH2, amido)", "ωB97M-V": 444.5, "PBE0-D3(BJ)": 424.6, "r²SCAN-D4": 418.1, "ωB97M(2)": 443.8, "CCSD(T)": 439.9}, {"member": "Hf(NH2)(NMe2)3 (Z = NMe2, dimethylamido)", "ωB97M-V": 449.4, "PBE0-D3(BJ)": 428.8, "r²SCAN-D4": 421.6, "ωB97M(2)": 447.3, "CCSD(T)": 442.0}, {"member": "Hf(NH2)(OMe)3 (Z = OMe, methoxo)", "ωB97M-V": 431.0, "PBE0-D3(BJ)": 413.8, "r²SCAN-D4": 406.7, "ωB97M(2)": 427.9, "CCSD(T)": 426.3}], "agreement": {"margin": 4.0, "all methods": {"on_each_member's_sign": {"agree": 4, "disagree": 0}, "on_each_pair's_order": {"agree": 3, "disagree": 0, "too_close_to_tell": 3}}, "PBE0-D3(BJ) against ωB97M-V": {"on_each_member's_sign": {"agree": 4, "disagree": 0}, "on_each_pair's_order": {"agree": 4, "disagree": 0, "too_close_to_tell": 2}, "mean_difference": -17.1, "mean_absolute_difference_as_percent_of_the_mean_size": 3.9, "mean_absolute_difference_in_changes_between_members_as_percent_of_their_mean_size": 56.4}, "r²SCAN-D4 against ωB97M-V": {"on_each_member's_sign": {"agree": 4, "disagree": 0}, "on_each_pair's_order": {"agree": 3, "disagree": 0, "too_close_to_tell": 3}, "mean_difference": -23.5, "mean_absolute_difference_as_percent_of_the_mean_size": 5.3, "mean_absolute_difference_in_changes_between_members_as_percent_of_their_mean_size": 67.9}, "ωB97M(2) against ωB97M-V": {"on_each_member's_sign": {"agree": 4, "disagree": 0}, "on_each_pair's_order": {"agree": 3, "disagree": 0, "too_close_to_tell": 3}, "mean_difference": -1.0, "mean_absolute_difference_as_percent_of_the_mean_size": 0.4, "mean_absolute_difference_in_changes_between_members_as_percent_of_their_mean_size": 28.6}, "CCSD(T) against ωB97M-V": {"on_each_member's_sign": {"agree": 4, "disagree": 0}, "on_each_pair's_order": {"agree": 3, "disagree": 0, "too_close_to_tell": 3}, "mean_difference": -4.32, "mean_absolute_difference_as_percent_of_the_mean_size": 1.0, "mean_absolute_difference_in_changes_between_members_as_percent_of_their_mean_size": 35.7}}}, {"quantity": "the length of the bond that breaks, in Å", "methods_and_checks": ["Relaxed in PBE0-D3(BJ), in the DFT code. On 33 measured gas-phase bond lengths, PBE0-D3(BJ) is off by a mean of 0.009 Å (0.5%), and passes the marks that were set beforehand."], "members": [{"member": "HfCl3(NH2) (Z = Cl)", "PBE0-D3(BJ)": 1.981}, {"member": "Hf(NH2)4 (Z = NH2, amido)", "PBE0-D3(BJ)": 2.033}, {"member": "Hf(NH2)(NMe2)3 (Z = NMe2, dimethylamido)", "PBE0-D3(BJ)": 2.049}, {"member": "Hf(NH2)(OMe)3 (Z = OMe, methoxo)", "PBE0-D3(BJ)": 2.037}]}]}